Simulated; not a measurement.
{"formula": "C21H21OP", "space_group": "R3", "property": "spin–orbit splittings at the band edges", "method": {"name": "r²SCAN with spin–orbit coupling", "program": "dft", "known_error": "In our tests on 11 semiconductors with no atom heavier than tellurium, r²SCAN's split-off energies were typically 5% under the measured ones (in Carrier and Wei, arXiv:cond-mat/0403409), while its gaps are usually too narrow, and its spin splittings have had only one test against measurement (Sakano et al., arXiv:1205.3005)."}, "notes": ["The bands, and so the gap, were made self-consistent with spin–orbit coupling, with no atom moved.", "Coordinates of k are in the reciprocal axes of the conventional cell.", "The remaining notes are on the crystal's structure and ground state.", "In a crystal of molecules, the gap in r²SCAN+rVV10 was typically 35 to 45% narrower than by G₀W₀ in our tests."], "structure": {"cell": {"a": 16.261, "c": 5.424}, "sites": [["C", "9b", 0.0026, 0.483, 0], ["C", "9b", 0.0123, 0.5585, 0.6112], ["C", "9b", 0.0628, 0.1897, 0.0822], ["C", "9b", 0.0695, 0.2404, 0.296], ["C", "9b", 0.0963, 0.8649, 0.9068], ["C", "9b", 0.11, 0.0187, 0.0402], ["C", "9b", 0.1516, 0.7807, 0.1589], ["H", "9b", 0.0134, 0.2095, 0.4324], ["H", "9b", 0.064, 0.8711, 0.7381], ["H", "9b", 0.0833, 0.7313, 0.8069], ["H", "9b", 0.104, 0.0293, 0.843], ["H", "9b", 0.1504, 0.3694, 0.4994], ["H", "9b", 0.1669, 0.0846, 0.1185], ["H", "9b", 0.1618, 0.7203, 0.1872], ["P", "3a", 0, 0, 0.1806], ["O", "3a", 0, 0, 0.4563]], "relaxed_in": "r²SCAN+rVV10", "starting_structure": "a measured one from the Crystallography Open Database"}, "values": {"r²SCAN_gap_without_the_coupling_eV": 4.25, "r²SCAN_gap_with_the_coupling_eV": 4.25, "valence_top_at": "near k = (0.49, 0.01, 0.5)", "conduction_bottom_at": "Γ", "valence_spin_splitting_meV": 0, "valence_spin_splitting_coefficient_α_eV_Å": "under 0.05", "conduction_spin_splitting_meV": 0, "conduction_spin_splitting_coefficient_α_eV_Å": "under 0.05"}, "ground_state": {"method": "r²SCAN+rVV10", "program": "dft", "energy_above_hull_meV_per_atom": 124, "magnetic_order": "none"}, "notes_on_the_results": {"notes": ["Without the coupling, neither edge is a threefold level that lies clear of the other bands, so no split-off energy is given.", "Spins at the valence edge: the band's two branches lie within 1 meV of each other. Near the zone-boundary point k = (0.5, 0, 0.5) they have no splitting that is linear in k, or one with a coefficient under 0.05 eV Å. The fit gives about 0.011, which is too small to be resolved here.", "Spins at the conduction edge: the band's two branches lie within 1 meV of each other. Near Γ they have no splitting that is linear in k, or one with a coefficient under 0.05 eV Å.", "The remaining notes are on the crystal's structure and ground state.", "Its volume ends 6% smaller than in the measured structure from which it began. The calculation leaves out thermal and zero-point expansion."]}, "run_times": {"this_property": ["r²SCAN single point (44 atoms, 28 k-points): 14 s on 4 vCPUs (AMD EPYC).", "r²SCAN single point (44 atoms, 112 k-points): 15 s on 16 vCPUs (AMD EPYC).", "r²SCAN single point with band energies, 2 runs (44 atoms, 28 k-points): 8 s (bands at 27 k-points) and 12 s (bands at 13 k-points) on 16 vCPUs (AMD EPYC).", "r²SCAN+SOC single point with band energies (44 atoms, 28 k-points, with a search for the band edges over many further k-points): 56 s on 16 vCPUs (AMD EPYC).", "Together these used 25 vCPU-minutes."]}}